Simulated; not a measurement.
{"formula": "Ba3Sr3Bi2N2", "space_group": "P6_3/mmc", "property": "refractive index and optical absorption", "method": {"name": "r²SCAN+rVV10 by independent particles, moved to HSE06's gap, without excitons, local fields, phonons or spin–orbit coupling", "program": "dft", "known_error": "In our tests on 54 crystals with direct gaps over 1.2 eV, it missed the refractive index measured below the gap by 3% on average, while Abbe numbers were about a quarter too high, and absorption near the edge was often only half the measured."}, "notes": ["The onsets share the error of HSE06's gap. In our tests on 56 compounds of Tl, Pb or Bi, HSE06 without spin–orbit coupling missed the measured gap by 0.5 eV on average, and was usually too wide.", "The remaining notes are on the crystal's structure and ground state.", "The ground state's two gaps alone don't show whether spin–orbit coupling has inverted the bands.", "Without spin–orbit coupling, the gap in r²SCAN+rVV10 of a compound of Pb, Bi or Po can be far wider than the real one, as it is in PbTe and Bi₂Te₃.", "With spin–orbit coupling a gap in r²SCAN+rVV10 is usually too narrow, unless the bands are inverted, so it needn't be nearer the real one than the gap without."], "caution": "Some of these results are doubtful; see the notes after them.", "structure": {"cell": {"a": 7.496, "c": 12.632}, "sites": [["Ba", "6h", 0.8261, 0.6522, 0.25], ["Sr", "6g", 0.5, 0, 0], ["Bi", "2a", 0, 0, 0], ["Bi", "2c", "1/3", "2/3", 0.25], ["N", "4f", "1/3", "2/3", 0.6143]], "relaxed_in": "r²SCAN+rVV10", "starting_structure": "a calculated one from the Materials Project"}, "values": {"refractive_index_at_long_wavelengths": 2.99, "electronic_permittivity": 8.91, "refractive_index_at_589_nm": 3.58, "refractive_index_at_589_nm_by_polarisation": {"across c": 3.62, "along c": 3.5}, "birefringence_at_long_wavelengths": 0.017, "birefringence_at_589_nm": 0.121, "abbe_number": null, "onset_of_direct_absorption_at_1_per_μm_eV": 1.45, "onset_above_band_gap_eV": 0.14, "onset_of_direct_absorption_at_10_per_μm_eV": 1.88, "direct_absorption_at_589_nm_per_μm": 14, "efficiency_of_an_ideal_solar_cell_0.5_μm_thick_by_direct_absorption_percent": 30.0}, "ground_state": {"method": "r²SCAN+rVV10", "program": "dft", "energy_above_hull_meV_per_atom": 11, "magnetic_order": "none"}, "notes_on_the_results": {"notes": ["Every transition is moved up by 0.34 eV, which makes the least direct gap 1.31 eV, as in HSE06. That is also its band gap.", "The transition across r²SCAN+rVV10's least direct gap, at Γ, is allowed: its Kane energy 2|p|²/m is 1.00 eV, as a mean over polarisations (1.5 across c and 0.00 along c). That is summed over the 2 transitions within about 0.03 eV of the lowest.", "The polarisations' onsets lie close together: their spread, from where one reaches 1 per μm to where all do, is 0.06 eV.", "Up to 8 eV, the mean ε₂, smoothed, has a peak of 13 at 4.0 eV.", "Light of 589 nm lies above the direct gap, so the index there is the real part of a complex one, which we haven't tested and which can change fast with the wavelength. The mean index rises by 0.0308 from 656 to 486 nm, for an Abbe number of 83.9, which doesn't count, since the crystal absorbs at or near those wavelengths.", "Sunlight (AM1.5G) offers 35.6 mA/cm² above the band gap of 1.31 eV, of which a film 500 nm thick on a mirror, with no reflection at its front, absorbs 32.1. With only the radiative loss of a perfect absorber with that gap, a film's efficiency would be 30.0%.", "Spin–orbit coupling, which is left out, narrows the least direct gap by 0.36 eV, and may move the onsets by as much. A solar cell's efficiency could be far from this one."]}, "run_times": {"this_property": ["HSE06 single point with band energies (20 atoms, 48 k-points, bands at 3 k-points): 25 s on 32 vCPUs (AMD EPYC).", "r²SCAN+rVV10 single point with independent-particle optics, 2 runs (20 atoms, 75 k-points): 46 s (1 k-point for the optics, 92 empty bands) and 13 min (167 empty bands) on 4 vCPUs (AMD EPYC).", "Together these used 67 vCPU-minutes."]}}